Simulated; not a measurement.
{"formula": "LiSr2(CN2)I3", "space_group": "Fd-3m", "property": "large polarons", "method": {"name": "r²SCAN, by Fröhlich's model and Feynman's solution of it, from the band masses, the Born charges and the vibrations at Γ", "program": "dft", "known_error": "In our tests on six simple semiconductors and halides, the electrons' coupling lay within 20% of the value that follows from measurements in five (listed by Devreese, arXiv:cond-mat/0004497) and was half of it in CuCl (whose measured phonon we took from memory), and holes, edges of d or f bands and compounds of Pb, Bi or Po weren't tested."}, "notes": ["Spin–orbit coupling is left out. Where an edge is made of the levels of I, other than s levels, it can change that carrier's mass severalfold, and the other values change with the mass.", "Masses are in electron masses, at the polar phonons' energy from each band edge, and α is the Fröhlich coupling. The model leaves out short-range forces, which can trap a carrier whatever its α.", "The remaining notes are on the crystal's structure and ground state.", "The gap in r²SCAN is typically 20 to 30% too narrow, by our tests.", "With spin–orbit coupling a gap in r²SCAN is usually too narrow, so it needn't be nearer the real one than the gap without."], "caution": "Some of these results are doubtful; see the notes after them.", "values": {"electron_frohlich_coupling": 3.25, "electron_polaron_binding_meV": 87, "electron_polaron_mass_m_e": 1.2, "hole_frohlich_coupling": 5.6, "hole_polaron_binding_meV": null, "hole_polaron_mass_m_e": null, "mean_longitudinal_polar_phonon_meV": 26}, "structure": {"origin_choice": 2, "cell": {"a": 15.328}, "sites": [["Li", "16c", 0, 0, 0], ["Sr", "32e", 0.283, 0.283, 0.283], ["C", "16d", 0.5, 0.5, 0.5], ["N", "32e", 0.4536, 0.4536, 0.4536], ["I", "48f", 0.3235, 0.125, 0.125]], "relaxed_in": "r²SCAN", "starting_structure": "a measured one from the Crystallography Open Database"}, "ground_state": {"method": "r²SCAN", "program": "dft", "energy_above_hull_meV_per_atom": 0, "magnetic_order": "none"}, "notes_on_the_results": {"notes": ["ε∞ is 3.83 and ε₀ is 11.0, and 1/ε∞ − 1/ε₀, as a mean over directions, is 0.170. The longitudinal polar modes that screen most lie between 8 and 36 meV. One mean stands for them only roughly.", "Electrons, at Γ: the conductivity mass is 0.61, and α uses ⟨√m⟩² = 0.61, over 2 bands. Summed over the polar modes, α is 3.25, and with a mean phonon of 26 meV the length √(ħ/2mω) is 15.6 Å. The polaron is bound by 87.2 meV, and its mass is 1.2. The bands' mixing, which is left out, would make the polaron heavier.", "Holes, at X: the conductivity mass is 1.8, and α uses ⟨√m⟩² = 1.8, over 2 bands. Summed over the polar modes, α is 5.60, and with a mean phonon of 26 meV the length √(ħ/2mω) is 9.0 Å. The polaron is bound by 159 meV, and its mass is 10. The bands' mixing, which is left out, would make the polaron heavier. By direction and band, the masses run from about 0.99 to 3.0 or more, so one mass stands for them only roughly. The polaron's binding and mass count as no value, since so strongly coupled a carrier may well trap itself and hop, which a large polaron's model doesn't describe.", "The remaining notes are on the crystal's structure and ground state.", "The ground state's band edges weren't searched for again with spin–orbit coupling, so its gap with that may be too wide."]}, "run_times": {"this_property": ["r²SCAN DFPT Γ-point phonons, permittivity and Born charges with their ground state (36 atoms, 16 k-points, further k-points of its own for the field's response): 3.2 min on 16 vCPUs (Intel Xeon).", "r²SCAN single point with band energies, 2 runs (36 atoms, 16 k-points): 32 s (bands at 49 k-points) and 1.9 min (bands at 56 k-points) on 16 vCPUs.", "Together these used 89 vCPU-minutes."]}}